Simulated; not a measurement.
{"material": "amorphous Hf₀.₅Mg₀.₅O₀.₉₁N₀.₃₉ on 4H-SiC", "family": "amorphous insulators on GaN and silicon carbide", "design": {"channel": "4H-SiC", "host": "Hf", "guest": "Mg", "share": 0.5, "nitrogen": 0.3}, "what": "one periodic stack of amorphous Hf₀.₅Mg₀.₅O₀.₉₁N₀.₃₉ and 4H-SiC(0001), with two interfaces", "formula": "Hf24Mg24C120H24N22O51Si120", "method": "Quenched from the melt with the learned potential PET-MAD, and partly relaxed in r²SCAN with the channel's inner planes held. The barriers use this stack's line-up, HSE06 edges for the channel, and dielectric-dependent PBE0 edges for the vibrating glass. The channel is two mirrored halves, whose backs are capped with hydrogen and face each other across a gap.", "check_against_measurements": {"summary": "Barriers for holes were compared with 18 photoemission values from three groups, mostly of simple oxides on GaN. A change of insulator within one group's values was 0.63 eV off, against 1.03 eV for predicting no change, but among the metal oxides alone it was hardly better than predicting no change. Barriers for electrons failed the same check (1.6 eV off, no better than no change), and oxynitrides, the interface's own dipole and the other properties are unchecked.", "properties": {"barrier for holes": {"bar": "missed, with an error in a change of 0.63 eV, where 0.5 was allowed and predicting no change gives 1.03", "least_change_taken_as_resolved": "0.65 eV"}}, "failed": {"barrier for electrons": "an error in a change of 1.63 eV, against a bar of 0.50 and 1.60 for predicting no change"}}, "known_limit": "Against 12 measured cases on GaN and SiC, ten of this method's conduction edges were within about 0.8 eV, as often high as low. MgO's was about 3 eV too low, and that of an oxide of Al and Ti 1.5 eV too high. So a change in the barrier for electrons between insulators was no better than predicting none.", "caveats": ["By our own rule, a cell is partly crystallised if its cations' strongest Bragg peak is over half a perfect crystal's. Glassy ones have 0.15 to 0.4 of it, and some lie between.", "The hybrid's gaps of these glasses can miss those of real films by about 2 eV either way. Silica's is 9.9 eV against a measured 8.9 (Afanas'ev and Stesmans, 2000), and MgO's barriers on GaN are 2.3 eV for holes and 0.1 for electrons, against a measured 1.2 and 2.8 (Supardan and colleagues, 2019)."], "why_null": "On GaN, this method put the conduction edge about 3 eV too low for MgO, and 1.5 eV too high for an oxide of Al and Ti, so it gives no barrier for electrons for insulators like those.", "against_photoemission": "This very pair wasn't compared. In the check's Al₂Hf₂O₇ on 4H-SiC, the insulator's conduction edge over the channel's valence edge is 0.24 eV below one group's measured value, and the barrier for holes is 1.01 eV above one group's measured value. In the check's HfO₂ on 4H-SiC, the insulator's conduction edge over the channel's valence edge is 0.23 eV above one group's measured value, and the barrier for holes is 0.57 eV above one group's measured value. Nitrogen moves the valence edge, and this design may miss by another amount.", "quench_ps": 13.8, "partly_crystallised": false, "strongest_bragg_peak_of_the_cations": 0.447, "barriers_ev": {"electrons": null, "holes": 0.275}, "r2scan_gap_at_one_k_point_ev": 1.509, "largest_force_left_ev_angstrom": 0.044, "structure_from_learned_potential": {"lattice_angstrom": [[9.228, 5.328, 0.0], [-9.228, 5.328, 0.0], [0.0, 0.0, 45.983]], "sites_fractional": [["Si", 0.9985, 0.4989, 0.5968], ["Si", 0.1644, 0.8319, 0.5956], ["Si", 0.9963, 0.9976, 0.5964], ["Si", 0.1658, 0.3336, 0.5968], ["Si", 0.3326, 0.6681, 0.5959], ["Si", 0.3322, 0.1644, 0.596], ["Si", 0.4971, 0.4985, 0.5958], ["Si", 0.6655, 0.8323, 0.5977], ["Si", 0.4995, 0.9975, 0.5959], ["Si", 0.6668, 0.3314, 0.5971], ["Si", 0.8309, 0.6639, 0.5958], ["Si", 0.8334, 0.1655, 0.5963], ["C", 0.1647, 0.6658, 0.5824], ["C", 0.3319, 0.997, 0.5823], ["C", 0.1648, 0.1655, 0.5831], ["C", 0.3317, 0.4999, 0.5823], ["C", 0.4995, 0.8321, 0.5821], ["C", 0.4997, 0.3321, 0.5829], ["C", 0.6655, 0.665, 0.5825], ["C", 0.832, 0.9989, 0.5824], ["C", 0.6658, 0.1651, 0.5825], ["C", 0.8325, 0.4987, 0.5825], ["C", 0.9982, 0.8318, 0.5824], ["C", 0.9993, 0.3332, 0.5826], ["Si", 0.1662, 0.6664, 0.5413], ["Si", 0.3331, 0.9998, 0.5412], ["Si", 0.1665, 0.1666, 0.5416], ["Si", 0.333, 0.5002, 0.5413], ["Si", 0.5002, 0.8331, 0.5414], ["Si", 0.4999, 0.3329, 0.5415], ["Si", 0.6665, 0.6666, 0.5415], ["Si", 0.8328, 0.9997, 0.5415], ["Si", 0.6667, 0.1664, 0.5415], ["Si", 0.8331, 0.4997, 0.5414], ["Si", 0.9994, 0.8329, 0.5413], ["Si", 0.9998, 0.3334, 0.5415], ["C", 0.1667, 0.5, 0.5276], ["C", 0.3333, 0.8333, 0.5276], ["C", 0.1667, 1.0, 0.5276], ["C", 0.3333, 0.3333, 0.5276], ["C", 0.5, 0.6667, 0.5276], ["C", 0.5, 0.1667, 0.5276], ["C", 0.6667, 0.5, 0.5276], ["C", 0.8333, 0.8333, 0.5276], ["C", 0.6667, 1.0, 0.5276], ["C", 0.8333, 0.3333, 0.5276], ["C", 0.0, 0.6667, 0.5276], ["C", 0.0, 0.1667, 0.5276], ["Si", 0.1667, 0.5, 0.4864], ["Si", 0.3333, 0.8333, 0.4864], ["Si", 0.1667, 1.0, 0.4864], ["Si", 0.3333, 0.3333, 0.4864], ["Si", 0.5, 0.6667, 0.4864], ["Si", 0.5, 0.1667, 0.4864], ["Si", 0.6667, 0.5, 0.4864], ["Si", 0.8333, 0.8333, 0.4864], ["Si", 0.6667, 1.0, 0.4864], ["Si", 0.8333, 0.3333, 0.4864], ["Si", 0.0, 0.6667, 0.4864], ["Si", 0.0, 0.1667, 0.4864], ["C", 0.1667, 0.6667, 0.4727], ["C", 0.3333, 0.0, 0.4727], ["C", 0.1667, 0.1667, 0.4727], ["C", 0.3333, 0.5, 0.4727], ["C", 0.5, 0.8333, 0.4727], ["C", 0.5, 0.3333, 0.4727], ["C", 0.6667, 0.6667, 0.4727], ["C", 0.8333, 0.0, 0.4727], ["C", 0.6667, 0.1667, 0.4727], ["C", 0.8333, 0.5, 0.4727], ["C", 0.0, 0.8333, 0.4727], ["C", 0.0, 0.3333, 0.4727], ["Si", 0.1667, 0.6667, 0.4317], ["Si", 0.3333, 0.0, 0.4317], ["Si", 0.1667, 0.1667, 0.4317], ["Si", 0.3333, 0.5, 0.4317], ["Si", 0.5, 0.8333, 0.4317], ["Si", 0.5, 0.3333, 0.4317], ["Si", 0.6667, 0.6667, 0.4317], ["Si", 0.8333, 0.0, 0.4317], ["Si", 0.6667, 0.1667, 0.4317], ["Si", 0.8333, 0.5, 0.4317], ["Si", 0.0, 0.8333, 0.4317], ["Si", 0.0, 0.3333, 0.4317], ["C", 1.0, 0.5, 0.4181], ["C", 0.1667, 0.8333, 0.4181], ["C", 0.0, 0.0, 0.4181], ["C", 0.1667, 0.3333, 0.4181], ["C", 0.3333, 0.6667, 0.4181], ["C", 0.3333, 0.1667, 0.4181], ["C", 0.5, 0.5, 0.4181], ["C", 0.6667, 0.8333, 0.4181], ["C", 0.5, 1.0, 0.4181], ["C", 0.6667, 0.3333, 0.4181], ["C", 0.8333, 0.6667, 0.4181], ["C", 0.8333, 0.1667, 0.4181], ["Si", 1.0, 0.5, 0.3769], ["Si", 0.1667, 0.8333, 0.3769], ["Si", 0.0, 0.0, 0.3769], ["Si", 0.1667, 0.3333, 0.3769], ["Si", 0.3333, 0.6667, 0.3769], ["Si", 0.3333, 0.1667, 0.3769], ["Si", 0.5, 0.5, 0.3769], ["Si", 0.6667, 0.8333, 0.3769], ["Si", 0.5, 1.0, 0.3769], ["Si", 0.6667, 0.3333, 0.3769], ["Si", 0.8333, 0.6667, 0.3769], ["Si", 0.8333, 0.1667, 0.3769], ["C", 0.1667, 0.6667, 0.3632], ["C", 0.3333, 0.0, 0.3632], ["C", 0.1667, 0.1667, 0.3632], ["C", 0.3333, 0.5, 0.3632], ["C", 0.5, 0.8333, 0.3632], ["C", 0.5, 0.3333, 0.3632], ["C", 0.6667, 0.6667, 0.3632], ["C", 0.8333, 0.0, 0.3632], ["C", 0.6667, 0.1667, 0.3632], ["C", 0.8333, 0.5, 0.3632], ["C", 0.0, 0.8333, 0.3632], ["C", 0.0, 0.3333, 0.3632], ["H", 0.1667, 0.6667, 0.34], ["H", 0.3333, 0.0, 0.34], ["H", 0.1667, 0.1667, 0.34], ["H", 0.3333, 0.5, 0.34], ["H", 0.5, 0.8333, 0.34], ["H", 0.5, 0.3333, 0.34], ["H", 0.6667, 0.6667, 0.34], ["H", 0.8333, 0.0, 0.34], ["H", 0.6667, 0.1667, 0.34], ["H", 0.8333, 0.5, 0.34], ["H", 0.0, 0.8333, 0.34], ["H", 0.0, 0.3333, 0.34], ["Si", 0.0042, 0.5039, 0.9993], ["Si", 0.1691, 0.8398, 0.9988], ["Si", 0.9994, 0.0024, 0.9989], ["Si", 0.1661, 0.3344, 0.9996], ["Si", 0.3363, 0.6697, 0.999], ["Si", 0.3335, 0.1687, 0.9997], ["Si", 0.5029, 0.5013, 0.9998], ["Si", 0.6644, 0.8332, 0.9994], ["Si", 0.4994, 0.9983, 0.9989], ["Si", 0.6627, 0.3288, 0.9989], ["Si", 0.834, 0.6675, 0.0003], ["Si", 0.8315, 0.1678, 0.0001], ["C", 0.1694, 0.6707, 0.013], ["C", 0.3345, 0.0029, 0.0136], ["C", 0.1662, 0.1683, 0.0134], ["C", 0.3339, 0.5009, 0.0128], ["C", 0.4995, 0.8329, 0.0138], ["C", 0.5003, 0.3333, 0.0136], ["C", 0.6682, 0.6682, 0.0139], ["C", 0.8322, 0.0007, 0.0134], ["C", 0.6656, 0.1669, 0.0135], ["C", 0.8328, 0.4982, 0.0125], ["C", 0.9997, 0.8352, 0.0135], ["C", 0.0005, 0.3359, 0.0135], ["Si", 0.1675, 0.6677, 0.0542], ["Si", 0.3335, 0.0004, 0.0543], ["Si", 0.1664, 0.1667, 0.0544], ["Si", 0.3338, 0.5002, 0.0543], ["Si", 0.4997, 0.8332, 0.0545], ["Si", 0.5001, 0.3336, 0.0546], ["Si", 0.6665, 0.6666, 0.0547], ["Si", 0.8331, 0.9999, 0.0544], ["Si", 0.6662, 0.1667, 0.0544], ["Si", 0.8332, 0.4993, 0.0542], ["Si", 1.0, 0.8339, 0.0544], ["Si", 0.0001, 0.3339, 0.0545], ["C", 0.1667, 0.5, 0.0683], ["C", 0.3333, 0.8333, 0.0683], ["C", 0.1667, 1.0, 0.0683], ["C", 0.3333, 0.3333, 0.0683], ["C", 0.5, 0.6667, 0.0683], ["C", 0.5, 0.1667, 0.0683], ["C", 0.6667, 0.5, 0.0683], ["C", 0.8333, 0.8333, 0.0683], ["C", 0.6667, 1.0, 0.0683], ["C", 0.8333, 0.3333, 0.0683], ["C", 0.0, 0.6667, 0.0683], ["C", 0.0, 0.1667, 0.0683], ["Si", 0.1667, 0.5, 0.1095], ["Si", 0.3333, 0.8333, 0.1095], ["Si", 0.1667, 1.0, 0.1095], ["Si", 0.3333, 0.3333, 0.1095], ["Si", 0.5, 0.6667, 0.1095], ["Si", 0.5, 0.1667, 0.1095], ["Si", 0.6667, 0.5, 0.1095], ["Si", 0.8333, 0.8333, 0.1095], ["Si", 0.6667, 1.0, 0.1095], ["Si", 0.8333, 0.3333, 0.1095], ["Si", 0.0, 0.6667, 0.1095], ["Si", 0.0, 0.1667, 0.1095], ["C", 0.1667, 0.6667, 0.1232], ["C", 0.3333, 0.0, 0.1232], ["C", 0.1667, 0.1667, 0.1232], ["C", 0.3333, 0.5, 0.1232], ["C", 0.5, 0.8333, 0.1232], ["C", 0.5, 0.3333, 0.1232], ["C", 0.6667, 0.6667, 0.1232], ["C", 0.8333, 0.0, 0.1232], ["C", 0.6667, 0.1667, 0.1232], ["C", 0.8333, 0.5, 0.1232], ["C", 0.0, 0.8333, 0.1232], ["C", 0.0, 0.3333, 0.1232], ["Si", 0.1667, 0.6667, 0.1643], ["Si", 0.3333, 0.0, 0.1643], ["Si", 0.1667, 0.1667, 0.1643], ["Si", 0.3333, 0.5, 0.1643], ["Si", 0.5, 0.8333, 0.1643], ["Si", 0.5, 0.3333, 0.1643], ["Si", 0.6667, 0.6667, 0.1643], ["Si", 0.8333, 0.0, 0.1643], ["Si", 0.6667, 0.1667, 0.1643], ["Si", 0.8333, 0.5, 0.1643], ["Si", 0.0, 0.8333, 0.1643], ["Si", 0.0, 0.3333, 0.1643], ["C", 1.0, 0.5, 0.1778], ["C", 0.1667, 0.8333, 0.1778], ["C", 0.0, 0.0, 0.1778], ["C", 0.1667, 0.3333, 0.1778], ["C", 0.3333, 0.6667, 0.1778], ["C", 0.3333, 0.1667, 0.1778], ["C", 0.5, 0.5, 0.1778], ["C", 0.6667, 0.8333, 0.1778], ["C", 0.5, 1.0, 0.1778], ["C", 0.6667, 0.3333, 0.1778], ["C", 0.8333, 0.6667, 0.1778], ["C", 0.8333, 0.1667, 0.1778], ["Si", 1.0, 0.5, 0.219], ["Si", 0.1667, 0.8333, 0.219], ["Si", 0.0, 0.0, 0.219], ["Si", 0.1667, 0.3333, 0.219], ["Si", 0.3333, 0.6667, 0.219], ["Si", 0.3333, 0.1667, 0.219], ["Si", 0.5, 0.5, 0.219], ["Si", 0.6667, 0.8333, 0.219], ["Si", 0.5, 1.0, 0.219], ["Si", 0.6667, 0.3333, 0.219], ["Si", 0.8333, 0.6667, 0.219], ["Si", 0.8333, 0.1667, 0.219], ["C", 0.1667, 0.6667, 0.2327], ["C", 0.3333, 0.0, 0.2327], ["C", 0.1667, 0.1667, 0.2327], ["C", 0.3333, 0.5, 0.2327], ["C", 0.5, 0.8333, 0.2327], ["C", 0.5, 0.3333, 0.2327], ["C", 0.6667, 0.6667, 0.2327], ["C", 0.8333, 0.0, 0.2327], ["C", 0.6667, 0.1667, 0.2327], ["C", 0.8333, 0.5, 0.2327], ["C", 0.0, 0.8333, 0.2327], ["C", 0.0, 0.3333, 0.2327], ["H", 0.1667, 0.6667, 0.256], ["H", 0.3333, 0.0, 0.256], ["H", 0.1667, 0.1667, 0.256], ["H", 0.3333, 0.5, 0.256], ["H", 0.5, 0.8333, 0.256], ["H", 0.5, 0.3333, 0.256], ["H", 0.6667, 0.6667, 0.256], ["H", 0.8333, 0.0, 0.256], ["H", 0.6667, 0.1667, 0.256], ["H", 0.8333, 0.5, 0.256], ["H", 0.0, 0.8333, 0.256], ["H", 0.0, 0.3333, 0.256], ["Hf", 0.4965, 0.7133, 0.9311], ["Mg", 0.0208, 0.6091, 0.7737], ["N", 0.3694, 0.2763, 0.7112], ["N", 0.6629, 0.8282, 0.6341], ["Hf", 0.8245, 0.8343, 0.9387], ["Mg", 0.1682, 0.1671, 0.6923], ["O", 0.8636, 0.5197, 0.7414], ["N", 0.993, 0.6765, 0.6875], ["O", 0.5015, 0.9916, 0.9647], ["Hf", 0.3283, 0.661, 0.7122], ["N", 0.6521, 0.6496, 0.9139], ["Mg", 0.1786, 0.5093, 0.9376], ["O", 0.4816, 0.8334, 0.7349], ["N", 0.2683, 0.7855, 0.8472], ["N", 0.1282, 0.0654, 0.834], ["Mg", 0.3635, 0.7612, 0.7683], ["O", 0.9842, 0.3188, 0.737], ["O", 0.3388, 0.6611, 0.9631], ["Mg", 0.0053, 0.3292, 0.6575], ["O", 0.009, 0.8506, 0.9131], ["Hf", 0.9963, 0.9531, 0.8715], ["O", 0.8471, 0.9118, 0.7933], ["O", 0.8374, 0.5069, 0.9148], ["O", 0.8367, 0.4565, 0.8008], ["O", 0.2528, 0.9781, 0.7508], ["N", 0.4719, 0.6352, 0.684], ["O", 0.1261, 0.5312, 0.7971], ["O", 0.9931, 0.1644, 0.6825], ["O", 0.9867, 0.9851, 0.6318], ["Hf", 0.0251, 0.6811, 0.9372], ["O", 0.1663, 0.3411, 0.632], ["O", 0.283, 0.4108, 0.8057], ["O", 0.9993, 0.5022, 0.6326], ["N", 0.5757, 0.2283, 0.7417], ["Hf", 0.1665, 0.8307, 0.7159], ["N", 0.8331, 0.6626, 0.9624], ["N", 0.474, 0.7146, 0.7981], ["O", 0.6452, 0.3201, 0.9627], ["O", 0.9736, 0.843, 0.7362], ["Mg", 0.8513, 0.6091, 0.8317], ["O", 0.0364, 0.7791, 0.7955], ["O", 0.4822, 0.6878, 0.8565], ["Hf", 0.1231, 0.3536, 0.768], ["O", 0.6785, 0.3317, 0.6321], ["N", 0.6588, 0.8175, 0.9626], ["Hf", 0.202, 0.0255, 0.9353], ["O", 0.8456, 0.005, 0.9118], ["Mg", 0.3346, 0.9937, 0.6571], ["Mg", 0.4752, 0.4991, 0.716], ["O", 0.8319, 0.3339, 0.684], ["Mg", 0.8532, 0.1796, 0.7072], ["Hf", 0.6784, 0.4038, 0.769], ["Hf", 0.4662, 0.5381, 0.7789], ["O", 0.8442, 0.2007, 0.8529], ["O", 0.1676, 0.9883, 0.6817], ["Hf", 0.6376, 0.6545, 0.6597], ["O", 0.1533, 0.3357, 0.9638], ["O", 0.6952, 0.1752, 0.9028], ["O", 0.9063, 0.4887, 0.8572], ["O", 0.1615, 0.8315, 0.632], ["Mg", 0.9167, 0.0729, 0.8223], ["N", 0.4676, 0.3179, 0.7898], ["O", 0.9683, 0.2404, 0.7988], ["Hf", 0.9859, 0.1785, 0.9389], ["Mg", 0.1604, 0.8779, 0.8294], ["N", 0.1704, 0.6721, 0.7395], ["Mg", 0.5001, 0.8381, 0.6572], ["Mg", 0.6742, 0.1649, 0.6549], ["N", 0.8103, 0.9277, 0.8551], ["N", 0.0001, 0.0112, 0.9615], ["Mg", 0.5196, 0.9901, 0.7091], ["O", 0.1644, 0.6761, 0.9088], ["N", 0.6708, 0.5117, 0.6872], ["Hf", 0.8115, 0.6522, 0.7186], ["Hf", 0.3116, 0.6355, 0.8304], ["O", 0.9929, 0.777, 0.8566], ["Mg", 0.3427, 0.8569, 0.8901], ["Hf", 0.2137, 0.3583, 0.8858], ["Hf", 0.6831, 0.4985, 0.9384], ["O", 0.4886, 0.4991, 0.6313], ["O", 0.1462, 0.4465, 0.8528], ["Hf", 0.0209, 0.937, 0.7748], ["O", 0.1329, 0.1483, 0.9051], ["N", 0.3278, 0.5051, 0.7465], ["Hf", 0.5686, 0.3005, 0.7013], ["O", 0.8238, 0.8138, 0.6826], ["O", 0.1508, 0.1649, 0.7659], ["Mg", 0.9928, 0.4844, 0.7128], ["O", 0.8326, 0.6609, 0.6322], ["O", 0.838, 0.1759, 0.9647], ["N", 0.1622, 0.8496, 0.9622], ["N", 0.3218, 0.8295, 0.6869], ["Mg", 0.317, 0.5039, 0.6536], ["O", 0.3326, 0.1732, 0.9641], ["O", 0.5035, 0.1277, 0.6789], ["Mg", 0.1621, 0.6637, 0.6572], ["Hf", 0.316, 0.2631, 0.824], ["Mg", 0.8279, 0.4882, 0.6581], ["Hf", 0.9949, 0.834, 0.6601], ["Mg", 0.5481, 0.117, 0.933], ["O", 0.1605, 0.5061, 0.6824], ["Hf", 0.7191, 0.0218, 0.8819], ["O", 0.838, 0.1681, 0.6319], ["O", 0.4955, 0.9946, 0.6314], ["Mg", 0.0786, 0.6581, 0.8705], ["Mg", 0.8305, 0.0029, 0.6589], ["Mg", 0.8599, 0.3576, 0.8917], ["O", 0.5284, 0.8714, 0.9024], ["Hf", 0.5483, 0.5648, 0.8721], ["O", 0.3535, 0.0246, 0.911], ["O", 0.6826, 0.021, 0.6841], ["N", 0.3475, 0.5222, 0.9101], ["O", 0.3272, 0.6721, 0.6316], ["Hf", 0.9571, 0.3806, 0.8269], ["N", 0.3862, 0.3596, 0.8627], ["O", 0.6705, 0.6063, 0.836], ["N", 0.6382, 0.5618, 0.7505], ["Hf", 0.3585, 0.1905, 0.7522], ["O", 0.0305, 0.3438, 0.9103], ["O", 0.022, 0.5207, 0.9634], ["Mg", 0.6735, 0.7875, 0.8217]]}, "structure_after_r2scan": {"lattice_angstrom": [[9.228, 5.328, 0.0], [-9.228, 5.328, 0.0], [0.0, 0.0, 45.983]], "sites_fractional": [["Si", 0.999, 0.4982, 0.5968], ["Si", 0.1631, 0.8298, 0.596], ["Si", 0.9947, 0.9945, 0.5966], ["Si", 0.1665, 0.3352, 0.5968], ["Si", 0.333, 0.6679, 0.5962], ["Si", 0.3327, 0.1663, 0.5884], ["Si", 0.4974, 0.5, 0.5959], ["Si", 0.6658, 0.8313, 0.5982], ["Si", 0.502, 0.9973, 0.5962], ["Si", 0.6698, 0.3305, 0.5973], ["Si", 0.8313, 0.6626, 0.5959], ["Si", 0.8346, 0.1645, 0.5965], ["C", 0.1654, 0.6658, 0.5825], ["C", 0.3325, 0.9979, 0.5829], ["C", 0.1642, 0.165, 0.5832], ["C", 0.3321, 0.4999, 0.5822], ["C", 0.4996, 0.832, 0.5823], ["C", 0.5015, 0.333, 0.583], ["C", 0.666, 0.6644, 0.5826], ["C", 0.8326, 0.9982, 0.5825], ["C", 0.6667, 0.1643, 0.5826], ["C", 0.8328, 0.4978, 0.5825], ["C", 0.9985, 0.8308, 0.5824], ["C", 0.9998, 0.3325, 0.5826], ["Si", 0.1658, 0.666, 0.5415], ["Si", 0.3332, 0.9989, 0.5406], ["Si", 0.1653, 0.1664, 0.5408], ["Si", 0.333, 0.5008, 0.5414], ["Si", 0.5007, 0.8331, 0.5416], ["Si", 0.5012, 0.3341, 0.5407], ["Si", 0.6665, 0.6668, 0.5417], ["Si", 0.8325, 0.999, 0.5417], ["Si", 0.6674, 0.1661, 0.5417], ["Si", 0.8335, 0.4994, 0.5416], ["Si", 0.9988, 0.8321, 0.5414], ["Si", 0.9999, 0.3336, 0.5417], ["C", 0.1667, 0.5, 0.5276], ["C", 0.3333, 0.8333, 0.5276], ["C", 0.1667, 1.0, 0.5276], ["C", 0.3333, 0.3333, 0.5276], ["C", 0.5, 0.6667, 0.5276], ["C", 0.5, 0.1667, 0.5276], ["C", 0.6667, 0.5, 0.5276], ["C", 0.8333, 0.8333, 0.5276], ["C", 0.6667, 1.0, 0.5276], ["C", 0.8333, 0.3333, 0.5276], ["C", 0.0, 0.6667, 0.5276], ["C", 0.0, 0.1667, 0.5276], ["Si", 0.1667, 0.5, 0.4864], ["Si", 0.3333, 0.8333, 0.4864], ["Si", 0.1667, 1.0, 0.4864], ["Si", 0.3333, 0.3333, 0.4864], ["Si", 0.5, 0.6667, 0.4864], ["Si", 0.5, 0.1667, 0.4864], ["Si", 0.6667, 0.5, 0.4864], ["Si", 0.8333, 0.8333, 0.4864], ["Si", 0.6667, 1.0, 0.4864], ["Si", 0.8333, 0.3333, 0.4864], ["Si", 0.0, 0.6667, 0.4864], ["Si", 0.0, 0.1667, 0.4864], ["C", 0.1667, 0.6667, 0.4727], ["C", 0.3333, 0.0, 0.4727], ["C", 0.1667, 0.1667, 0.4727], ["C", 0.3333, 0.5, 0.4727], ["C", 0.5, 0.8333, 0.4727], ["C", 0.5, 0.3333, 0.4727], ["C", 0.6667, 0.6667, 0.4727], ["C", 0.8333, 0.0, 0.4727], ["C", 0.6667, 0.1667, 0.4727], ["C", 0.8333, 0.5, 0.4727], ["C", 0.0, 0.8333, 0.4727], ["C", 0.0, 0.3333, 0.4727], ["Si", 0.1667, 0.6667, 0.4317], ["Si", 0.3333, 0.0, 0.4317], ["Si", 0.1667, 0.1667, 0.4317], ["Si", 0.3333, 0.5, 0.4317], ["Si", 0.5, 0.8333, 0.4317], ["Si", 0.5, 0.3333, 0.4317], ["Si", 0.6667, 0.6667, 0.4317], ["Si", 0.8333, 0.0, 0.4317], ["Si", 0.6667, 0.1667, 0.4317], ["Si", 0.8333, 0.5, 0.4317], ["Si", 0.0, 0.8333, 0.4317], ["Si", 0.0, 0.3333, 0.4317], ["C", 1.0, 0.5, 0.4181], ["C", 0.1667, 0.8333, 0.4181], ["C", 0.0, 0.0, 0.4181], ["C", 0.1667, 0.3333, 0.4181], ["C", 0.3333, 0.6667, 0.4181], ["C", 0.3333, 0.1667, 0.4181], ["C", 0.5, 0.5, 0.4181], ["C", 0.6667, 0.8333, 0.4181], ["C", 0.5, 1.0, 0.4181], ["C", 0.6667, 0.3333, 0.4181], ["C", 0.8333, 0.6667, 0.4181], ["C", 0.8333, 0.1667, 0.4181], ["Si", 1.0, 0.5, 0.3769], ["Si", 0.1667, 0.8333, 0.3769], ["Si", 0.0, 0.0, 0.3769], ["Si", 0.1667, 0.3333, 0.3769], ["Si", 0.3333, 0.6667, 0.3769], ["Si", 0.3333, 0.1667, 0.3769], ["Si", 0.5, 0.5, 0.3769], ["Si", 0.6667, 0.8333, 0.3769], ["Si", 0.5, 1.0, 0.3769], ["Si", 0.6667, 0.3333, 0.3769], ["Si", 0.8333, 0.6667, 0.3769], ["Si", 0.8333, 0.1667, 0.3769], ["C", 0.1667, 0.6667, 0.3632], ["C", 0.3333, 0.0, 0.3632], ["C", 0.1667, 0.1667, 0.3632], ["C", 0.3333, 0.5, 0.3632], ["C", 0.5, 0.8333, 0.3632], ["C", 0.5, 0.3333, 0.3632], ["C", 0.6667, 0.6667, 0.3632], ["C", 0.8333, 0.0, 0.3632], ["C", 0.6667, 0.1667, 0.3632], ["C", 0.8333, 0.5, 0.3632], ["C", 0.0, 0.8333, 0.3632], ["C", 0.0, 0.3333, 0.3632], ["H", 0.1667, 0.6667, 0.34], ["H", 0.3333, 0.0, 0.34], ["H", 0.1667, 0.1667, 0.34], ["H", 0.3333, 0.5, 0.34], ["H", 0.5, 0.8333, 0.34], ["H", 0.5, 0.3333, 0.34], ["H", 0.6667, 0.6667, 0.34], ["H", 0.8333, 0.0, 0.34], ["H", 0.6667, 0.1667, 0.34], ["H", 0.8333, 0.5, 0.34], ["H", 0.0, 0.8333, 0.34], ["H", 0.0, 0.3333, 0.34], ["Si", 0.0057, 0.5037, 0.9994], ["Si", 0.1701, 0.8401, 0.999], ["Si", 0.9994, 0.0013, 0.9988], ["Si", 0.1636, 0.331, 0.9998], ["Si", 0.3371, 0.6718, 0.9989], ["Si", 0.3317, 0.1669, 0.9998], ["Si", 0.5003, 0.5009, 0.0079], ["Si", 0.6642, 0.8337, 0.9987], ["Si", 0.5003, 0.0003, 0.9989], ["Si", 0.666, 0.3329, 0.9993], ["Si", 0.8368, 0.6658, 0.9994], ["Si", 0.8317, 0.1677, 0.9999], ["C", 0.1704, 0.6707, 0.013], ["C", 0.3356, 0.0036, 0.0137], ["C", 0.1662, 0.1674, 0.0136], ["C", 0.3319, 0.5005, 0.013], ["C", 0.5004, 0.8338, 0.0136], ["C", 0.4997, 0.3333, 0.0138], ["C", 0.6692, 0.6675, 0.0136], ["C", 0.8318, 0.0001, 0.0131], ["C", 0.6663, 0.1685, 0.0133], ["C", 0.835, 0.4991, 0.0128], ["C", 0.9995, 0.8344, 0.0133], ["C", 0.0004, 0.3353, 0.0136], ["Si", 0.1678, 0.6682, 0.0541], ["Si", 0.3332, 0.0001, 0.0543], ["Si", 0.1656, 0.1658, 0.0544], ["Si", 0.3322, 0.4999, 0.0553], ["Si", 0.4999, 0.8339, 0.0543], ["Si", 0.4998, 0.3323, 0.0555], ["Si", 0.668, 0.6675, 0.0553], ["Si", 0.8327, 0.9999, 0.0541], ["Si", 0.6668, 0.167, 0.0543], ["Si", 0.8343, 0.4997, 0.0542], ["Si", 0.0, 0.8335, 0.0542], ["Si", 0.9996, 0.3333, 0.0545], ["C", 0.1667, 0.5, 0.0683], ["C", 0.3333, 0.8333, 0.0683], ["C", 0.1667, 1.0, 0.0683], ["C", 0.3333, 0.3333, 0.0683], ["C", 0.5, 0.6667, 0.0683], ["C", 0.5, 0.1667, 0.0683], ["C", 0.6667, 0.5, 0.0683], ["C", 0.8333, 0.8333, 0.0683], ["C", 0.6667, 1.0, 0.0683], ["C", 0.8333, 0.3333, 0.0683], ["C", 0.0, 0.6667, 0.0683], ["C", 0.0, 0.1667, 0.0683], ["Si", 0.1667, 0.5, 0.1095], ["Si", 0.3333, 0.8333, 0.1095], ["Si", 0.1667, 1.0, 0.1095], ["Si", 0.3333, 0.3333, 0.1095], ["Si", 0.5, 0.6667, 0.1095], ["Si", 0.5, 0.1667, 0.1095], ["Si", 0.6667, 0.5, 0.1095], ["Si", 0.8333, 0.8333, 0.1095], ["Si", 0.6667, 1.0, 0.1095], ["Si", 0.8333, 0.3333, 0.1095], ["Si", 0.0, 0.6667, 0.1095], ["Si", 0.0, 0.1667, 0.1095], ["C", 0.1667, 0.6667, 0.1232], ["C", 0.3333, 0.0, 0.1232], ["C", 0.1667, 0.1667, 0.1232], ["C", 0.3333, 0.5, 0.1232], ["C", 0.5, 0.8333, 0.1232], ["C", 0.5, 0.3333, 0.1232], ["C", 0.6667, 0.6667, 0.1232], ["C", 0.8333, 0.0, 0.1232], ["C", 0.6667, 0.1667, 0.1232], ["C", 0.8333, 0.5, 0.1232], ["C", 0.0, 0.8333, 0.1232], ["C", 0.0, 0.3333, 0.1232], ["Si", 0.1667, 0.6667, 0.1643], ["Si", 0.3333, 0.0, 0.1643], ["Si", 0.1667, 0.1667, 0.1643], ["Si", 0.3333, 0.5, 0.1643], ["Si", 0.5, 0.8333, 0.1643], ["Si", 0.5, 0.3333, 0.1643], ["Si", 0.6667, 0.6667, 0.1643], ["Si", 0.8333, 0.0, 0.1643], ["Si", 0.6667, 0.1667, 0.1643], ["Si", 0.8333, 0.5, 0.1643], ["Si", 0.0, 0.8333, 0.1643], ["Si", 0.0, 0.3333, 0.1643], ["C", 1.0, 0.5, 0.1778], ["C", 0.1667, 0.8333, 0.1778], ["C", 0.0, 0.0, 0.1778], ["C", 0.1667, 0.3333, 0.1778], ["C", 0.3333, 0.6667, 0.1778], ["C", 0.3333, 0.1667, 0.1778], ["C", 0.5, 0.5, 0.1778], ["C", 0.6667, 0.8333, 0.1778], ["C", 0.5, 1.0, 0.1778], ["C", 0.6667, 0.3333, 0.1778], ["C", 0.8333, 0.6667, 0.1778], ["C", 0.8333, 0.1667, 0.1778], ["Si", 1.0, 0.5, 0.219], ["Si", 0.1667, 0.8333, 0.219], ["Si", 0.0, 0.0, 0.219], ["Si", 0.1667, 0.3333, 0.219], ["Si", 0.3333, 0.6667, 0.219], ["Si", 0.3333, 0.1667, 0.219], ["Si", 0.5, 0.5, 0.219], ["Si", 0.6667, 0.8333, 0.219], ["Si", 0.5, 1.0, 0.219], ["Si", 0.6667, 0.3333, 0.219], ["Si", 0.8333, 0.6667, 0.219], ["Si", 0.8333, 0.1667, 0.219], ["C", 0.1667, 0.6667, 0.2327], ["C", 0.3333, 0.0, 0.2327], ["C", 0.1667, 0.1667, 0.2327], ["C", 0.3333, 0.5, 0.2327], ["C", 0.5, 0.8333, 0.2327], ["C", 0.5, 0.3333, 0.2327], ["C", 0.6667, 0.6667, 0.2327], ["C", 0.8333, 0.0, 0.2327], ["C", 0.6667, 0.1667, 0.2327], ["C", 0.8333, 0.5, 0.2327], ["C", 0.0, 0.8333, 0.2327], ["C", 0.0, 0.3333, 0.2327], ["H", 0.1667, 0.6667, 0.256], ["H", 0.3333, 0.0, 0.256], ["H", 0.1667, 0.1667, 0.256], ["H", 0.3333, 0.5, 0.256], ["H", 0.5, 0.8333, 0.256], ["H", 0.5, 0.3333, 0.256], ["H", 0.6667, 0.6667, 0.256], ["H", 0.8333, 0.0, 0.256], ["H", 0.6667, 0.1667, 0.256], ["H", 0.8333, 0.5, 0.256], ["H", 0.0, 0.8333, 0.256], ["H", 0.0, 0.3333, 0.256], ["Hf", 0.4968, 0.7099, 0.9302], ["Mg", 0.0224, 0.6008, 0.7733], ["N", 0.3722, 0.2712, 0.7125], ["N", 0.6643, 0.8265, 0.6346], ["Hf", 0.8283, 0.8319, 0.9382], ["Mg", 0.169, 0.1616, 0.6939], ["O", 0.8637, 0.5118, 0.7406], ["N", 0.9967, 0.6733, 0.687], ["O", 0.5036, 0.9947, 0.9647], ["Hf", 0.3319, 0.6565, 0.7125], ["N", 0.6583, 0.6478, 0.9132], ["Mg", 0.1805, 0.5054, 0.938], ["O", 0.4775, 0.8278, 0.7363], ["N", 0.2701, 0.7797, 0.8468], ["N", 0.1385, 0.0652, 0.835], ["Mg", 0.3561, 0.7352, 0.7692], ["O", 0.9914, 0.3155, 0.7368], ["O", 0.3424, 0.6592, 0.9632], ["Mg", 0.0074, 0.3257, 0.6577], ["O", 0.015, 0.8488, 0.9135], ["Hf", 0.0022, 0.9505, 0.8716], ["O", 0.859, 0.9155, 0.792], ["O", 0.8556, 0.5086, 0.9128], ["O", 0.8462, 0.4506, 0.7996], ["O", 0.2491, 0.9695, 0.7525], ["N", 0.4741, 0.6303, 0.6843], ["O", 0.1395, 0.5338, 0.797], ["O", 0.9953, 0.1598, 0.6827], ["O", 0.9909, 0.9849, 0.6319], ["Hf", 0.036, 0.6841, 0.9373], ["O", 0.1686, 0.339, 0.6319], ["O", 0.2898, 0.405, 0.8062], ["O", 0.0002, 0.5003, 0.6325], ["N", 0.5779, 0.218, 0.7417], ["Hf", 0.1683, 0.8233, 0.7163], ["N", 0.836, 0.6582, 0.9613], ["N", 0.4824, 0.7084, 0.7994], ["O", 0.6485, 0.3386, 0.9639], ["O", 0.975, 0.837, 0.7356], ["Mg", 0.8636, 0.6117, 0.8291], ["O", 0.0331, 0.7695, 0.7959], ["O", 0.4873, 0.689, 0.8593], ["Hf", 0.13, 0.3484, 0.7675], ["O", 0.6777, 0.3293, 0.6322], ["N", 0.6588, 0.8089, 0.9622], ["Hf", 0.2079, 0.0279, 0.9353], ["O", 0.8514, 0.0031, 0.9108], ["Mg", 0.3354, 0.9802, 0.6595], ["Mg", 0.4768, 0.4943, 0.7168], ["O", 0.8354, 0.3296, 0.6837], ["Mg", 0.8562, 0.1768, 0.7074], ["Hf", 0.6831, 0.394, 0.769], ["Hf", 0.4738, 0.5319, 0.78], ["O", 0.8585, 0.2009, 0.8532], ["O", 0.1705, 0.9855, 0.6819], ["Hf", 0.6392, 0.6498, 0.6599], ["O", 0.1533, 0.3325, 0.9642], ["O", 0.7034, 0.1738, 0.9012], ["O", 0.9123, 0.4865, 0.8557], ["O", 0.1653, 0.8339, 0.6321], ["Mg", 0.9332, 0.0739, 0.8218], ["N", 0.4753, 0.31, 0.7903], ["O", 0.976, 0.2392, 0.7985], ["Hf", 0.9875, 0.1773, 0.9388], ["Mg", 0.1639, 0.8739, 0.8292], ["N", 0.1679, 0.6624, 0.7391], ["Mg", 0.5035, 0.8362, 0.6581], ["Mg", 0.6762, 0.163, 0.6553], ["N", 0.8177, 0.9241, 0.8541], ["N", 0.0008, 0.0086, 0.9613], ["Mg", 0.5236, 0.9887, 0.7111], ["O", 0.173, 0.6753, 0.9089], ["N", 0.6738, 0.508, 0.6869], ["Hf", 0.8109, 0.6451, 0.719], ["Hf", 0.3206, 0.6333, 0.8315], ["O", 0.9974, 0.775, 0.8568], ["Mg", 0.3432, 0.8508, 0.8886], ["Hf", 0.224, 0.3571, 0.8865], ["Hf", 0.6987, 0.4953, 0.9348], ["O", 0.4888, 0.4958, 0.6313], ["O", 0.1554, 0.4458, 0.8535], ["Hf", 0.0294, 0.9321, 0.7737], ["O", 0.1409, 0.148, 0.9056], ["N", 0.3347, 0.5058, 0.7477], ["Hf", 0.5704, 0.2967, 0.7017], ["O", 0.8248, 0.8102, 0.6827], ["O", 0.1563, 0.1615, 0.7655], ["Mg", 0.9973, 0.4815, 0.7126], ["O", 0.8349, 0.6598, 0.6321], ["O", 0.8394, 0.1739, 0.9644], ["N", 0.168, 0.8517, 0.9624], ["N", 0.3253, 0.8248, 0.6873], ["Mg", 0.318, 0.502, 0.6539], ["O", 0.3328, 0.1754, 0.9644], ["O", 0.5047, 0.1261, 0.6789], ["Mg", 0.1619, 0.6598, 0.6577], ["Hf", 0.3268, 0.2609, 0.8248], ["Mg", 0.8303, 0.4865, 0.6583], ["Hf", 0.996, 0.8317, 0.6606], ["Mg", 0.5434, 0.0715, 0.9276], ["O", 0.1629, 0.5024, 0.6822], ["Hf", 0.7282, 0.0201, 0.8803], ["O", 0.8388, 0.166, 0.632], ["O", 0.4947, 0.994, 0.6317], ["Mg", 0.0792, 0.6536, 0.8709], ["Mg", 0.8318, 0.9987, 0.6592], ["Mg", 0.8701, 0.3525, 0.8898], ["O", 0.5322, 0.8814, 0.9041], ["Hf", 0.565, 0.5695, 0.8703], ["O", 0.3511, 0.0172, 0.9096], ["O", 0.6829, 0.0174, 0.6847], ["N", 0.3512, 0.5147, 0.9124], ["O", 0.3278, 0.6699, 0.6318], ["Hf", 0.9699, 0.3811, 0.8264], ["N", 0.399, 0.3647, 0.8629], ["O", 0.6792, 0.6072, 0.8335], ["N", 0.6413, 0.5524, 0.7508], ["Hf", 0.363, 0.1826, 0.7529], ["O", 0.0368, 0.3419, 0.9101], ["O", 0.0255, 0.5209, 0.9636], ["Mg", 0.6889, 0.7923, 0.819]]}, "definitions": "The barrier for holes is the channel's valence edge less the insulator's, and that for electrons is the insulator's conduction edge less the channel's. By our own rule, the glass's valence edge passes over one filled level for every 20 anions, which in oxides usually puts it 0.2 to 0.7 eV under the highest, and with nitrogen can put it further. Its conduction edge passes over up to as many empty levels that are spread over fewer than ten atoms.", "run_times": ["r²SCAN and HSE06 on the channel's crystal (8 atoms): 8 s on 16 vCPUs (Intel Xeon).", "melt, quench and vibrations of the glass with PET-MAD, 6 runs (115 atoms): 2,309 to 3,335 s each on 4 vCPUs (AMD EPYC).", "r²SCAN relaxation of the glass in the DFT code, 6 runs (115 atoms): 183 to 632 s each on 16 vCPUs (AMD EPYC, Intel Xeon).", "levels of the glass in the DFT code, once with HSE06 and twice with dielectric-dependent PBE0, 6 runs (115 atoms): 439 to 1,338 s each on 16 vCPUs (AMD EPYC, Intel Xeon).", "melt and quench of the insulator on the channel with PET-MAD, 10 runs (289 atoms): 1,549 to 2,110 s each on 16 vCPUs (AMD EPYC).", "r²SCAN relaxation of the stack in the DFT code, 10 runs (385 atoms): 324 to 652 s each on 16 vCPUs (Intel Xeon)."]}